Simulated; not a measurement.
{"formula": "La2VN3", "space_group": "Immm", "property": "magnetic ground state among collinear orders", "method": {"name": "r²SCAN", "program": "dft", "known_error": "On metals of V to Ni other than oxides and halides in our tests, it told rightly whether a magnet has a net moment or is an antiferromagnet in 82 of 96, made strong magnets' net moments 14% too large on average, and gave moments to 13 of 22 that have no magnetic order. Its competing phases and elements may have used any of our builds. Put on one zero, their energies agreed within 0.13 meV per atom in nine of ten, but about one magnetic run in fifty ended in another state."}, "notes": ["The moments are spins alone, and a site's is that within a sphere whose radius is about 0.4 of its atom's shortest bond.", "A label such as N1 counts that element's sites, in the structure's order.", "Plain r²SCAN's moments in the antiferromagnetic metals that we tested were about right where the measured ones are large, but 1 to 2 μB too high where those are about 2 μB or less. Plain r²SCAN also gives moments, small or large, to many metals that have no magnetic order."], "caution": "Some of these results are doubtful; see the notes after them.", "structure": {"cell": {"a": 3.634, "b": 3.921, "c": 12.886}, "sites": [["La", "4i", 0, 0, 0.3548], ["V", "2a", 0, 0, 0], ["N", "2d", 0.5, 0, 0.5], ["N", "4i", 0, 0, 0.1524]], "relaxed_in": "r²SCAN", "starting_structure": "a calculated one, made by putting other elements into a structure from the Materials Project or the Crystallography Open Database and relaxing it with the learned potential PET-OMat"}, "values": {"magnetic_order": "antiferromagnetic", "kind_of_order_is_decided_in_this_method": true, "net_moment_μB_per_formula_unit": 0.0, "site_moments_μB": {"V": [0.44, -0.44], "N1": [0.07, -0.07], "N2": [0.03, -0.03]}, "list_of_orders": [{"order": "the ground state's order (spins opposed in all of the V–V pairs at 3.63 Å and half at 6.98 Å)", "energy_meV_per_magnetic_atom": -30}, {"order": "spins opposed in none of the V–V pairs at 3.63 Å and all at 6.98 Å (0.2 μB on V)", "energy_meV_per_magnetic_atom": -0.2}, {"order": "parallel spins (0.1 μB on V)", "energy_meV_per_magnetic_atom": 0}, {"order": "no moments", "energy_meV_per_magnetic_atom": 0.1}]}, "ground_state": {"method": "r²SCAN", "program": "dft", "energy_above_hull_meV_per_atom": 62}, "notes_on_the_results": {"notes": ["By their coarse meshes of k-points, the list's energies can be several meV off.", "The crystal lies 62 meV per atom above another structure of this formula, one built by analogy with a form of Sr₂VN₃, in space group C2/c.", "Spins are opposed in all of the V–V pairs at 3.63 Å and in none at 3.92 Å. The spins form alternating (101) layers, 3.5 Å apart. The pairs that N bridges at over 140° are V–N–V at 3.92 Å (180°), all parallel.", "This is the lowest state found from six collinear starts. The list's distances and energies, per V, are from rougher runs with fewer k-points, on the structure relaxed from parallel spins. With the two compared states relaxed and with the full k-points, this state lies 28 meV per V below parallel spins.", "The ground state's bands, in r²SCAN, touch or overlap only slightly, and that functional can close a real gap."]}}